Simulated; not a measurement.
{"formula": "V6CoGa", "space_group": "Pm-3", "property": "surface energy and work function", "of": {"face": "(1 1 0)", "terminations": ["CoGa, with 2 V at 0.83 Å beneath it as cut", "2 V, with 2 V at 0.83 Å and 2 V at 1.66 Å beneath it as cut"]}, "method": {"name": "r²SCAN on a slab", "program": "dft", "known_error": "In our r²SCAN tests, work functions were 0.2 eV too low on average and up to 0.7 (37 faces of 16 crystals), and five elements' mean surface energies within 21% of measurement; compounds' are untested."}, "notes": ["The slab has no spin, so any moment that Co would take up at the face is left out.", "The surface stress is rough: in our test on one face of a metal, it went from 0.8 to 1.9 N/m with the mesh and the thickness.", "The cut breaks 32.3 V–V (2.27 to 2.87 Å), 19.4 V–Co (2.60 Å) and 19.4 V–Ga (2.63 Å) bonds per nm², for the two new faces together.", "The slab's two sides differ, so its energy and stress are their means, and any pair of numbers is in the order of the terminations.", "The slab is bare and stoichiometric. A learned potential (PET-OMat) chose its cut and starting positions, from which r²SCAN relaxed it, with its middle held. A reconstruction may have been missed, and no other thickness was tried.", "The remaining notes are on the crystal's structure and ground state.", "r²SCAN puts the magnetic metals Cr, Fe and Co too low in energy beside many of their compounds, so one that has been made can seem unstable, most of all where that element is among its competing phases."], "values": {"mean_surface_energy_J_per_m2": 3.0, "work_function_eV": [4.74, 3.89], "mean_tensile_surface_stress_averaged_over_directions_N_per_m": 2.7, "outer_atoms_move_out_from_slab_middle_A": [{"Co": -0.33, "Ga": 0.04}, {"V": {"least": -0.27, "greatest": -0.14}}]}, "structure": {"cell": {"a": 4.681}, "sites": [["V", "6f", 0.2428, 0, 0.5], ["Co", "1a", 0, 0, 0], ["Ga", "1b", 0.5, 0.5, 0.5]], "relaxed_in": "r²SCAN", "starting_structure": "a calculated one from the Open Quantum Materials Database", "slab": {"atoms": 32, "thickness_A": 13.2, "surface_cell": {"a": 4.68, "b": 6.62, "gamma": 90.0}}}, "ground_state": {"method": "r²SCAN", "program": "dft", "energy_above_hull_meV_per_atom": 37, "magnetic_order": "none"}, "notes_on_the_results": {"notes": ["Another cut of this face gives 2.99 J/m², as the mean of its two sides.", "Another cut of this face gives 2.98 J/m²."]}, "run_times": {"this_property": ["The learned potential PET-OMat, first guess at the structure, which DFT may not use (8 atoms): 9 s on 4 vCPUs (AMD EPYC).", "The learned potential PET-OMat, screening and relaxations of candidate slabs, 3 runs (at most 112 atoms): from 52 s (1 face) to 4.2 min (9 faces) on 16 vCPUs (AMD EPYC), summing to 5.9 min.", "r²SCAN relaxation in a fixed cell, 7 runs (cell with vacuum): from 27 s (32 atoms, 36 k-points, 6 steps) to 6.2 min (64 atoms, 24 k-points, 6 steps) on 16 vCPUs, summing to 15 min.", "r²SCAN single point, 10 runs: from 20 s (16 atoms, 1,008 k-points) to 3.7 min (64 atoms, 60 k-points, cell with vacuum) on 16 vCPUs, summing to 13 min.", "r²SCAN single point, 3 runs (8 atoms): from 72 s (2,016 k-points) to 2.8 min (1,944 k-points) on 4 vCPUs (Intel Xeon), summing to 5.8 min.", "Together these used 9.6 vCPU-hours.", "These runs were for 7 cuts of its faces together."]}}